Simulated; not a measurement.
{"formula": "C19H14F2O5", "space_group": "P-1", "property": "spin–orbit splittings at the band edges", "method": {"name": "r²SCAN with spin–orbit coupling", "program": "dft", "known_error": "In our tests on 11 semiconductors with no atom heavier than tellurium, r²SCAN's split-off energies were typically 5% under the measured ones (in Carrier and Wei, arXiv:cond-mat/0403409), while its gaps are usually too narrow, and its spin splittings have had only one test against measurement (Sakano et al., arXiv:1205.3005)."}, "notes": ["The bands, and so the gap, were made self-consistent with spin–orbit coupling, with no atom moved.", "The crystal has an inversion, which with time reversal keeps every level twofold, so no band's spins are split.", "Coordinates of k are in the reciprocal axes of the conventional cell.", "The remaining notes are on the crystal's structure and ground state.", "In a crystal of molecules, the gap in r²SCAN+rVV10 was typically 35 to 45% narrower than by G₀W₀ in our tests."], "values": {"r²SCAN_gap_without_the_coupling_eV": 2.85, "r²SCAN_gap_with_the_coupling_eV": 2.85, "valence_top_at": "near k = (0.33, 0.17, 0.33)", "conduction_bottom_at": "zone-boundary point k = (0.5, 0.5, 0)", "valence_spin_splitting_meV": 0, "valence_spin_splitting_coefficient_α_eV_Å": 0, "conduction_spin_splitting_meV": 0, "conduction_spin_splitting_coefficient_α_eV_Å": 0}, "structure": {"cell": {"a": 7.231, "b": 7.106, "c": 15.838, "alpha": 80.6, "beta": 90.21, "gamma": 71.02}, "sites": [["C", "2i", 0.0128, -0.005, 0.317], ["C", "2i", 0.0014, 0.829, 0.7406], ["C", "2i", 0.0193, 0.7205, 0.0794], ["C", "2i", 0.0275, 0.2186, 0.0952], ["C", "2i", 0.0923, 0.9956, 0.6097], ["C", "2i", 0.1098, 0.1573, 0.182], ["C", "2i", 0.127, 0.6437, 0.7247], ["C", "2i", 0.1697, 0.1827, 0.9542], ["C", "2i", 0.1647, 0.6832, 0.9416], ["C", "2i", 0.185, 0.1582, 0.0432], ["C", "2i", 0.1798, 0.6537, 0.0292], ["C", "2i", 0.213, 0.8102, 0.5929], ["C", "2i", 0.2222, 0.4669, 0.4229], ["C", "2i", 0.2311, 0.6344, 0.651], ["C", "2i", 0.2906, 0.5908, 0.1659], ["C", "2i", 0.2892, 0.2426, 0.4245], ["C", "2i", 0.3077, 0.0719, 0.1759], ["C", "2i", 0.4333, 0.0167, 0.3312], ["C", "2i", 0.4806, 0.0049, 0.2371], ["H", "2i", 0.1046, 0.8506, 0.3032], ["H", "2i", 0.0788, 0.1338, 0.5656], ["H", "2i", 0.1004, 0.5441, 0.3752], ["H", "2i", 0.1382, 0.5067, 0.769], ["H", "2i", 0.1728, 0.4974, 0.4859], ["H", "2i", 0.1701, 0.1802, 0.4346], ["H", "2i", 0.2938, 0.1319, 0.9161], ["H", "2i", 0.2907, 0.6327, 0.9043], ["H", "2i", 0.2916, 0.8032, 0.5346], ["H", "2i", 0.3255, 0.4887, 0.6391], ["H", "2i", 0.341, 0.5284, 0.4087], ["H", "2i", 0.3452, 0.4519, 0.2126], ["H", "2i", 0.3462, 0.7082, 0.181], ["H", "2i", 0.4082, 0.1611, 0.4727], ["O", "2i", 0.0804, 0.6655, 0.164], ["O", "2i", 0.3438, 0.5508, 0.0824], ["O", "2i", 0.3588, 0.2073, 0.3403], ["O", "2i", 0.3561, 0.0699, 0.0921], ["O", "2i", 0.4626, 0.8694, 0.3862], ["F", "2i", 0.4001, 0.8811, 0.7864], ["F", "2i", 0.4044, 0.1897, 0.7662]], "relaxed_in": "r²SCAN+rVV10", "starting_structure": "a measured one from the Crystallography Open Database"}, "ground_state": {"method": "r²SCAN+rVV10", "program": "dft", "energy_above_hull_meV_per_atom": 286, "magnetic_order": "none"}, "notes_on_the_results": {"notes": ["Without the coupling, neither edge is a threefold level that lies clear of the other bands, so no split-off energy is given.", "The remaining notes are on the crystal's structure and ground state.", "Its volume ends 8% smaller than in the measured structure from which it began. The calculation leaves out thermal and zero-point expansion."]}, "run_times": {"this_property": ["r²SCAN single point, 2 runs (80 atoms): 8 s (16 k-points) and 57 s (60 k-points) on 16 vCPUs (Intel Xeon).", "r²SCAN single point with band energies, 2 runs (80 atoms, 16 k-points): 28 s (bands at 38 k-points) and 39 s (bands at 56 k-points) on 16 vCPUs (Intel Xeon).", "r²SCAN+SOC single point with band energies (80 atoms, 16 k-points, with a search for the band edges over many further k-points): 53 s on 16 vCPUs (Intel Xeon).", "Together these used 49 vCPU-minutes."]}}